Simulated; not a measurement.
{"formula": "ScFe2", "space_group": "P6_3/mmc", "property": "orbital make-up of the electronic states", "method": {"name": "r²SCAN, with Löwdin's projections of the states", "program": "our DFT code", "known_error": "In our tests on 61 crystals, our DFT code and VASP agreed within 0.05 eV on a centre and 1 point on a share nine times in ten, but another choice of orbitals often changes a share by 10 to 60% of itself, and typically moves a centre by 0.1 eV, or by 0.3 for an early metal's d and 0.7 for a metal's p."}, "notes": ["Our DFT code projects the states on free atoms' orbitals, made orthogonal by Löwdin's method, and our own script averages over energy, so counts and shares are approximate.", "A shell's centre is the mean energy of the middle 80% of its filled states, over all its element's atoms, and its marks are the means around their 10% and 90% points. Its count includes its share of the bonds, so a formally empty shell has one too.", "Energies are from the Fermi level, and states are counted down to −12 eV, or −17 for Sc 3d. A shell may have gaps between its marks, so its centre is a mean and needn't be a level. Weight in a distant band can pull a mark far out, and the centre too.", "Densities of states are of both spins, and are converged to about 5%, except beside narrow peaks and in dips. Those at the Fermi level are averaged over about 0.1 eV, so beside a steep edge they take in its tail.", "The rest of the states lies in shells that aren't named, such as most elements' outer s, or in no orbital, as between the atoms. Most metals' empty p shells aren't projected on, so their neighbours' counts and shares take in part of that weight.", "The d shell of Sc is wide enough to take in part of the neighbours' states, so its weight in the filled states and at the Fermi level can be too high.", "The remaining notes are on the crystal's structure and ground state.", "r²SCAN puts the magnetic metals Cr, Fe and Co too low in energy beside many of their compounds, so one that has been made can seem unstable, most of all where that element is among its competing phases.", "r²SCAN can give a metal moments that are too large, or that the real one lacks, and can choose the wrong order."], "structure": {"cell": {"a": 4.981, "c": 16.254}, "sites": [["Sc", "4e", 0, 0, 0.0935], ["Sc", "4f", "1/3", "2/3", 0.1563], ["Fe", "4f", "1/3", "2/3", 0.6243], ["Fe", "6g", 0.5, 0, 0], ["Fe", "6h", 0.8335, 0.667, 0.25]], "relaxed_in": "r²SCAN", "starting_structure": "a calculated one from the Materials Project"}, "values": {"filled_shells": {"Sc 3d": {"electrons_per_atom": 2.0, "centre_eV": -1.42, "lower_mark_eV": -3.6, "upper_mark_eV": -0.2}, "Fe 3d": {"electrons_per_atom": 6.8, "centre_eV": -1.99, "lower_mark_eV": -3.6, "upper_mark_eV": -0.5}}, "states_at_the_fermi_level_per_eV_per_atom": 0.6, "mean_states_per_eV_per_atom_in_ranges_from_the_fermi_level": {"−1.5 to 0 eV": 1.53, "−0.3 to 0 eV": 1.14, "0 to 0.3 eV": 0.33, "0 to 1.5 eV": 0.51}, "shares_at_the_fermi_level_percent": {"Fe 3d": 53, "Sc 3d": 26, "the rest": 21}, "states_at_the_fermi_level_per_eV_per_atom_of_its_element": {"Sc 3d": 0.48, "Fe 3d": 0.48}}, "ground_state": {"method": "r²SCAN", "program": "our DFT code", "energy_above_hull_meV_per_atom": 8, "magnetic_order": "ferrimagnetic"}, "notes_on_the_results": {"notes": ["Within 1.5 eV of the Fermi level the density of states, per eV and atom and averaged over about 0.1 eV, is highest (2.45) at −0.55 eV. It stays above half of that from −1.18 to −0.18 eV. Within 1.5 eV of the Fermi level it is lowest (0.23) at +0.25 eV.", "The remaining notes are on the crystal's structure and ground state.", "The crystal lies 8 meV per atom above another structure of this formula, a measured one (COD 1523284) in space group Fd-3m."]}, "run_times": {"this_property": ["Our DFT code, r²SCAN single point with density of states (24 atoms, 192 k-points, 900-point k-mesh for the density of states, spin-polarised): 1.7 min on 16 vCPUs (AMD EPYC)."]}}